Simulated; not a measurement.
{"formula": "NiSe2O5", "space_group": "C2/c", "property": "refractive index and optical absorption", "method": {"name": "r²SCAN+U by independent particles, moved to HSE06's gap, without excitons, local fields, phonons or spin–orbit coupling", "program": "dft", "known_error": "We have no test on magnets, and in our tests on 54 other crystals with direct gaps over 1.2 eV, it missed the refractive index measured below the gap by 3% on average."}, "notes": ["In a magnet one shift for all transitions is crude, and those within an ion's own shell, which colour many such crystals, are missing.", "The onsets share the error of HSE06's gap. In our tests on 44 magnetic insulators of 3d metals, HSE06 missed the measured gap, mostly an edge of absorption, by 0.7 eV on average, and was usually too wide.", "The remaining notes are on the crystal's structure and ground state.", "In our tests on oxides of divalent Mn or Ni, the gap in r²SCAN with a U was mostly too narrow, by up to 1.8 eV.", "r²SCAN+U can choose the wrong magnetic order, or give one to a crystal that really has none."], "structure": {"cell": {"a": 7.931, "b": 10.503, "c": 5.716, "beta": 118.3}, "sites": [["Ni", "4e", 0, 0.0765, 0.25], ["Se", "8f", 0.1516, 0.3556, 0.123], ["O", "4e", 0, 0.4233, 0.25], ["O", "8f", 0.1465, 0.067, 0.6629], ["O", "8f", 0.1898, 0.2065, 0.2348]], "relaxed_in": "r²SCAN+U (U = 2.4 eV on Ni)", "starting_structure": "a guess, made by putting other elements into another crystal's structure, and relaxing or resizing it with learned potentials"}, "values": {"refractive_index_at_long_wavelengths": 1.99, "electronic_permittivity": 3.97, "refractive_index_at_589_nm": 2.04, "refractive_index_at_589_nm_by_polarisation": {"perpendicular to the ab plane": 1.88, "along b": 2.09, "along a": 2.14}, "birefringence_at_long_wavelengths": 0.235, "birefringence_at_589_nm": 0.264, "abbe_number": 28, "onset_of_direct_absorption_at_1_per_μm_eV": 4.68, "onset_above_band_gap_eV": 0.18, "onset_of_direct_absorption_at_10_per_μm_eV": 4.85, "direct_absorption_at_589_nm_per_μm": 0, "efficiency_of_an_ideal_solar_cell_0.5_μm_thick_by_direct_absorption_percent": 0.0}, "ground_state": {"method": "r²SCAN+U", "program": "dft", "energy_above_hull_meV_per_atom": 0, "magnetic_order": "antiferromagnetic"}, "notes_on_the_results": {"notes": ["Every transition is moved up by 0.97 eV, which makes the least direct gap 4.51 eV, as in HSE06. That is also its band gap, to within 0.02 eV.", "The transition across r²SCAN+U's least direct gap is forbidden or nearly so: its Kane energy 2|p|²/m is under 0.01 eV. The first transition at that point whose mean Kane energy is 1 eV or more lies 1.54 eV higher.", "Some polarisation reaches 1 per μm at 4.66 eV, and at 4.78 eV all of them do, a spread of 0.12 eV. The first polarisation lies at 9° from a and the last nearly perpendicular to the ab plane, 88° apart.", "Up to 12 eV, the mean ε₂, smoothed by 0.1 eV, has peaks of 4.3 at 6.7 eV and 4.3 at 8.6 eV."]}, "run_times": {"this_property": ["HSE06 single point with band energies (32 atoms, 12 k-points, bands at 8 k-points, spin-polarised): 84 s on 16 vCPUs (AMD EPYC).", "r²SCAN+U single point with independent-particle optics (32 atoms, 90 k-points, 272 bands, k·p interpolation between the k-points, spin-polarised): 3.0 min on 16 vCPUs (AMD EPYC).", "r²SCAN+U single point with independent-particle optics (32 atoms, 90 k-points, 1 k-point for the optics, 74 empty bands, spin-polarised): 98 s on 16 vCPUs (AMD EPYC).", "Together these used 96 vCPU-minutes."]}}